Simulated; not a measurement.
{"formula": "ZnHfN2", "space_group": "I4_1/amd", "property": "lattice thermal conductivity", "of": {"temperature_K": 300}, "method": {"name": "harmonic phonons by finite displacements in r²SCAN", "program": "Our DFT code for the forces and phonopy 4.13 for the interpolation, with our own scripts for the force constants and sums", "known_error": "In our tests of r²SCAN, 11 of 136 crystals with a measured structure had an imaginary mode, and in 7 crystals whose lowest mode was at 20i to 73i cm⁻¹, VASP's lay within 9 cm⁻¹ of it."}, "notes": ["Wavevectors q are in the reciprocal axes of the conventional cell.", "The values leave out spin–orbit coupling.", "The remaining notes are on the crystal's structure and ground state.", "The gap in r²SCAN is typically 20 to 30% too narrow, by our tests."], "values": {"conductivity_W_per_m_K": null}, "structure": {"origin_choice": 2, "cell": {"a": 4.351, "c": 9.585}, "sites": [["Zn", "4a", 0, 0.75, 0.125], ["Hf", "4b", 0, 0.25, 0.375], ["N", "8e", 0, 0.25, 0.1445]], "relaxed_in": "r²SCAN", "starting_structure": "a calculated one from the Alexandria database"}, "ground_state": {"method": "r²SCAN", "program": "our DFT code", "energy_above_hull_meV_per_atom": 64, "magnetic_order": "none"}, "notes_on_the_results": {"notes": ["No conductivity was calculated, since the Boltzmann equation needs every phonon to be real.", "There are imaginary modes at 9 of the 10 wavevectors that were calculated. The lowest calculated mode is 103i cm⁻¹ at q = (1/2, 1/2, 0). It has 81% of its kinetic energy on N, and moves the atoms mostly perpendicular to c. N moves furthest. So the crystal would distort at 0 K, unless zero-point motion prevents it. Heat can make such a structure stable, which harmonic phonons can't show.", "The remaining notes are on the crystal's structure and ground state.", "The crystal lies 64 meV per atom above another structure of this formula, one from the Materials Project in space group P3m1."]}, "run_times": {"this_property": ["Our DFT code, r²SCAN single point, 7 runs (8 atoms, 256 k-points): 9 to 22 s each on 4 vCPUs (AMD EPYC), summing to 2.1 min.", "Our DFT code, r²SCAN single point, 35 runs: from 13 s (16 atoms, 128 k-points) to 60 s (32 atoms, 64 k-points) on 16 vCPUs, summing to 14 min.", "Our DFT code, r²SCAN DFPT permittivity and Born charges with their ground state (8 atoms, 144 k-points, further k-points of its own for the field's response): 22 s on 4 vCPUs (AMD EPYC).", "phonopy, phonon spectrum and thermal properties from given force constants (8 atoms): 4 s on 4 vCPUs (Intel Xeon).", "phonopy, phonon density of states from given force constants (8 atoms): 2 s on 4 vCPUs (Intel Xeon).", "Together these used 4.0 vCPU-hours."]}}